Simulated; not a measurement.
{"formula": "RbMgInO3", "space_group": "Cmcm", "property": "band gap", "method": {"name": "HSE06, without phonons or spin–orbit coupling, but for the values that name the coupling", "program": "dft", "known_error": "In our tests on 31 oxides and halides of Zn, Cd, Ga, In, Ge, Sn or Sb, HSE06's gap was nearly always narrower than the measured one, by 0.55 eV on average."}, "notes": ["Coordinates of k are in the reciprocal axes of the conventional cell."], "structure": {"cell": {"a": 5.689, "b": 10.885, "c": 5.698}, "sites": [["Rb", "4c", 0, 0.247, 0.25], ["Mg", "4c", 0, 0.9349, 0.25], ["In", "4c", 0, 0.5701, 0.25], ["O", "4c", 0, 0.7562, 0.25], ["O", "8e", 0.2446, 0, 0]], "relaxed_in": "r²SCAN", "starting_structure": "a calculated one from the Alexandria database"}, "values": {"band_gap_eV": 3.58, "gap_type": "direct", "valence_top_at": "Γ", "conduction_bottom_at": "Γ", "least_direct_gap_eV": 3.58, "band_gap_with_spin_orbit_eV": 3.58}, "ground_state": {"method": "r²SCAN", "program": "dft", "energy_above_hull_meV_per_atom": 69, "band_gap_eV": 2.58, "magnetic_order": "none"}, "notes_on_the_results": {"notes": ["The valence bands are as high at the zone-boundary point k = (0, 1, 0), to within 0.01 eV.", "Spin–orbit coupling doesn't change the gap in r²SCAN on this structure, and so is taken not to change HSE06's."]}, "run_times": {"this_property": ["HSE06 single point (12 atoms, 64 k-points): 14 s on 16 vCPUs (Intel Xeon).", "r²SCAN+SOC single point with band energies (12 atoms, 72 k-points, with a search for the band edges over many further k-points): 12 s on 16 vCPUs (Intel Xeon).", "Together these used 6.9 vCPU-minutes.", "Of these, the runs added for a study of the band edges with spin–orbit coupling (methods run: r²SCAN+SOC) used 3.2 vCPU-minutes.", "A calculation may also rest on runs that weren't added for it."]}}